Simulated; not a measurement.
{"conductor": "Al3Sc (L12)", "space_group": "Pm-3m (221)", "shape": "a free-standing (100) film with both faces ending in Al", "atoms_in_the_bare_cut's_repeat": "Al5Sc", "nominal_thickness_nm_at_r²SCAN's_lattice": 0.61, "series": ["The (100) films of Al3Sc (L12) with both faces ending in Al", "Conductors' bare films of about 0.7 nm in thickness"], "about": "The ballistic conductance counts the channels that are open along the current, with the atoms at rest. It's the most that this perfect periodic structure could pass, with ideal contacts, and isn't a resistivity: a real line conducts far less once it's longer than a mean free path, and roughness can scatter its surface's states most.", "method": "Plane-wave PAW DFT in VASP, in r²SCAN, PBEsol and RPBE, at 450 eV, with the datasets Al and Sc_sv, about 15 Å of vacuum and no dipole correction. The structure is r²SCAN's, and in PBEsol and RPBE it's scaled evenly to that method's own bulk volume, without being relaxed again. The self-consistent run, which gives the work function, has a Gaussian smearing of 0.06 eV, and k-points that span 60 Å or more. In its fixed potential we took the bands and their slopes at 490 k-points in r²SCAN, on a mesh that is 3 times as fine near the Fermi level. Our own script then continued each level linearly across its cell of that mesh, found the chemical potential at 300 K, and averaged the number of open channels over the electrons' energies. The bulk's values are calculated likewise, along the same direction. The nominal thickness is that of a layer that holds the conductor's atoms at the bulk's mean volume for an atom. The excess energy is at 0 K, over as much of the bulk crystal as its atoms make, with the rest as Al metal. That is a lower bound, as the conductor may form a richer compound before it can stand beside that element. 1 fΩ m² is 10⁻¹⁵ Ω m², and one quantum is 77.5 µS.", "structure_found_by": "It's a flat cut through the crystal. It keeps r²SCAN's bulk lattice along its plane, in the shortest repeat. PBEsol relaxed all its atoms, both as cut and from a shaken start with no symmetry. The shaken one ended no lower, to within 4 meV, so r²SCAN then relaxed the other. Longer repeats and other packings weren't searched, so it needn't be the lowest form, and a real film might reconstruct or break up. r²SCAN's relaxation has 0.1 eV of smearing, and k-points that span 40 Å or more. With those it also tried a start with parallel moments. No moment of 0.1 μB stayed that lowers the cell by 3 meV, so the final runs start with no spin.", "tests": "Our sums gave free electrons' exact conductance within 1% in one, two and three dimensions, but they can miscount at a node or a small gap, usually upwards, unless the mesh there is very fine. Several metals' bulk conductances are within about 1% of those that a second code, our DFT code, gave by another method, and CoSi's and CuAl2's within 3%. A finer mesh moved most tested bulks' by at most about 1%. In seven films, of Cu, Ru, Mo, NiAl, MoP, CoSi and NbAs, a cutoff of 600 eV, 5 Å more vacuum, denser k-points or a finer mesh for the bands moved r²SCAN's conductance by at most 1.1%, its excess energy by 0.4% and its work function by 0.03 eV (0.7%). ", "lab_check": "The conductance hasn't been checked against measurements. The work functions missed our check, on 24 clean faces of ten elements, in films of 1.5 nm or more, against Derry, Kern and Worth's recommended values (as arXiv:1902.07811 quotes them). On average r²SCAN's were 0.28 eV (5.9%) off, PBEsol's 0.20 eV (4.2%) and RPBE's 0.41 eV (8.7%), mostly too low, where our mark was 5%. Their changes between faces were 38 to 43% off, against a mark of 35%, though about 89% had the right sign.", "results": {"r²SCAN": {"ballistic_conductance_along": {"[010]": {"in_quanta_of_2e2_over_h_per_nm_of_width": 5.27, "per_area_of_the_cross_section_per_fOhm_m2": 0.666, "the_bulk's_per_fOhm_m2": 0.581, "over_the_bulk's": 1.15, "quanta_with_the_chemical_potential_shifted_by_eV": {"-0.2": 8.3, "-0.1": 6.89, "+0.1": 4.14, "+0.2": 3.75}, "conductivity_over_the_bulk's_if_all_states_had_one_lifetime": 0.808}, "[011]": {"in_quanta_of_2e2_over_h_per_nm_of_width": 5.45, "per_area_of_the_cross_section_per_fOhm_m2": 0.689, "the_bulk's_per_fOhm_m2": 0.571, "over_the_bulk's": 1.21, "quanta_with_the_chemical_potential_shifted_by_eV": {"-0.2": 8.24, "-0.1": 7.11, "+0.1": 4.22, "+0.2": 3.73}, "conductivity_over_the_bulk's_if_all_states_had_one_lifetime": 0.808}}, "density_of_states_at_the_chemical_potential_per_eV_and_atom_of_the_conductor": 0.563, "the_bulk's_density_of_states": 0.291, "work_function_eV": 4.55, "excess_energy_eV_per_atom": 0.492, "excess_energy_per_nominal_surface_J_m2": 1.42}, "PBEsol": {"lengths_scaled_by": 0.9967, "ballistic_conductance_along": {"[010]": {"in_quanta_of_2e2_over_h_per_nm_of_width": 5.35, "per_area_of_the_cross_section_per_fOhm_m2": 0.679, "the_bulk's_per_fOhm_m2": 0.584, "over_the_bulk's": 1.16, "quanta_with_the_chemical_potential_shifted_by_eV": {"-0.2": 8.35, "-0.1": 7.19, "+0.1": 4.09, "+0.2": 3.66}, "conductivity_over_the_bulk's_if_all_states_had_one_lifetime": 0.798}, "[011]": {"in_quanta_of_2e2_over_h_per_nm_of_width": 5.55, "per_area_of_the_cross_section_per_fOhm_m2": 0.704, "the_bulk's_per_fOhm_m2": 0.576, "over_the_bulk's": 1.22, "quanta_with_the_chemical_potential_shifted_by_eV": {"-0.2": 8.29, "-0.1": 7.41, "+0.1": 4.19, "+0.2": 3.63}, "conductivity_over_the_bulk's_if_all_states_had_one_lifetime": 0.798}}, "density_of_states_at_the_chemical_potential_per_eV_and_atom_of_the_conductor": 0.635, "the_bulk's_density_of_states": 0.31, "work_function_eV": 4.51, "excess_energy_eV_per_atom": 0.489, "excess_energy_per_nominal_surface_J_m2": 1.42}, "RPBE": {"lengths_scaled_by": 1.0122, "ballistic_conductance_along": {"[010]": {"in_quanta_of_2e2_over_h_per_nm_of_width": 5.54, "per_area_of_the_cross_section_per_fOhm_m2": 0.691, "the_bulk's_per_fOhm_m2": 0.574, "over_the_bulk's": 1.2, "quanta_with_the_chemical_potential_shifted_by_eV": {"-0.2": 8.45, "-0.1": 7.28, "+0.1": 4.24, "+0.2": 3.79}, "conductivity_over_the_bulk's_if_all_states_had_one_lifetime": 0.858}, "[011]": {"in_quanta_of_2e2_over_h_per_nm_of_width": 5.73, "per_area_of_the_cross_section_per_fOhm_m2": 0.716, "the_bulk's_per_fOhm_m2": 0.562, "over_the_bulk's": 1.27, "quanta_with_the_chemical_potential_shifted_by_eV": {"-0.2": 8.33, "-0.1": 7.51, "+0.1": 4.28, "+0.2": 3.74}, "conductivity_over_the_bulk's_if_all_states_had_one_lifetime": 0.858}}, "density_of_states_at_the_chemical_potential_per_eV_and_atom_of_the_conductor": 0.674, "the_bulk's_density_of_states": 0.328, "work_function_eV": 4.38, "excess_energy_eV_per_atom": 0.422, "excess_energy_per_nominal_surface_J_m2": 1.19}}, "agreement_on_the_conductance_per_area": {"[010]": {"range_across_methods_as_percent_of_their_mean": 4, "it_is": "above the bulk's in every method"}, "[011]": {"range_across_methods_as_percent_of_their_mean": 4, "it_is": "above the bulk's in every method"}}, "inside_the_film": {"about": "In r²SCAN. The shares of the conductance along [010] weigh each state by its projections on the atoms' spheres, which favour d orbitals.", "layers": 3, "spacings_of_the_top_layers_in_the_bulk_and_here_A": [[2.043, 2.06], [2.043, 2.06]], "percent_of_the_conductance_by_layer_from_the_top": [["Al2", 21.4], ["AlSc", 57.2], ["Al2", 21.4]]}, "structure_in_r²SCAN": {"repeat_A": [[4.0866, 0.0, 0.0], [0.0, 4.0866, 0.0]], "currents'_directions": {"[010]": [1.0, 0.0, 0.0], "[011]": [0.707, 0.707, 0.0]}, "atoms_A": [["Al", 2.043, 4.087, 7.49], ["Al", 0.0, 2.043, 7.49], ["Al", 2.043, 2.043, 9.55], ["Sc", 0.0, 4.087, 9.55], ["Al", 2.043, 4.087, 11.61], ["Al", 0.0, 2.043, 11.61]]}, "run_times": ["r²SCAN relaxation of a bulk crystal, in VASP, 3 runs (1 to 4 atoms): 12 to 28 s each on 16 vCPUs (AMD EPYC).", "r²SCAN bands of a bulk crystal, in VASP (4 atoms): 249 s on 32 vCPUs (Intel Xeon).", "PBEsol relaxation of a bulk crystal, in VASP, 4 runs (1 to 4 atoms): 6 to 19 s each on 16 vCPUs (AMD EPYC).", "PBEsol bands of a bulk crystal, in VASP (4 atoms): 132 s on 32 vCPUs (AMD EPYC).", "RPBE relaxation of a bulk crystal, in VASP, 4 runs (1 to 4 atoms): 6 to 17 s each on 16 vCPUs (AMD EPYC).", "RPBE bands of a bulk crystal, in VASP (4 atoms): 50 s on 32 vCPUs (AMD EPYC).", "PBEsol relaxation of a film, in VASP, 2 runs (6 atoms): 23 to 104 s each on 16 vCPUs (AMD EPYC, Intel Xeon).", "r²SCAN relaxation of a film, in VASP (6 atoms): 47 s on 16 vCPUs (AMD EPYC).", "r²SCAN single point of a film, in VASP (6 atoms): 135 s on 16 vCPUs (AMD EPYC).", "r²SCAN bands of a film, in VASP (6 atoms): 1,227 s on 16 vCPUs (AMD EPYC).", "r²SCAN single point of a bulk crystal, in VASP, 2 runs (1 to 4 atoms): 20 to 131 s each on 16 vCPUs (AMD EPYC).", "PBEsol bands of a film, in VASP (6 atoms): 675 s on 16 vCPUs (AMD EPYC).", "PBEsol single point of a bulk crystal, in VASP, 2 runs (1 to 4 atoms): 5 to 25 s each on 16 vCPUs (AMD EPYC).", "RPBE bands of a film, in VASP (6 atoms): 384 s on 16 vCPUs (AMD EPYC).", "RPBE single point of a bulk crystal, in VASP, 2 runs (1 to 4 atoms): 37 to 124 s each on 16 vCPUs (AMD EPYC)."]}